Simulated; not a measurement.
{"formula": "SrCa14Y", "space_group": "Amm2", "property": "relaxed structure and formation energy", "method": {"name": "r²SCAN", "program": "dft", "known_error": "On alloys and other crystals with few anions or none in our tests, it missed measured formation enthalpies by 0.05 eV per atom and volumes by 1.5% on average. Its competing phases and elements may have used any of our builds. Put on one zero, their energies agreed within 0.13 meV per atom in nine of ten, but about one magnetic run in fifty ended in another state."}, "notes": ["A learned potential took the relaxation's first steps, and DFT finished it. No distortion of lower symmetry was looked for, except any that an order of spins or orbitals brings, so the crystal may be unstable against one.", "The hull is built from a list of measured and predicted phases of these elements, in the same method. Most of those were relaxed by a learned potential and then loosely by DFT, which in a few left the potential's cell as it was.", "In our tests the cohesive energies of 22 transition metals missed by 0.4 eV per atom on average, and a compound carries its elements' errors in proportion.", "The states at the Fermi level are averaged over about 0.1 eV.", "A label such as Ca1 counts that element's sites, in the structure's order.", "Our list of phases has no other structure of this formula, so none was compared.", "r²SCAN can give a metal moments that are too large, or that the real one lacks, and can choose the wrong order."], "caution": "Some of these results are doubtful; see the notes after them.", "structure": {"cell": {"a": 12.897, "b": 7.872, "c": 13.6}, "sites": [["Sr", "2a", 0, 0, 0], ["Ca", "2b", 0.5, 0, 0.1671], ["Ca", "2b", 0.5, 0, 0.6663], ["Ca", "4c", 0.2447, 0, 0.336], ["Ca", "4c", 0.2521, 0, 0.8329], ["Ca", "4d", 0, 0.2483, 0.7506], ["Ca", "4e", 0.5, 0.2487, 0.4166], ["Ca", "8f", 0.2488, 0.2453, 0.5831], ["Y", "2a", 0, 0, 0.5016]], "relaxed_in": "r²SCAN", "before_relaxation": {"source": "a calculated one from the Alexandria database", "space_group": "Amm2", "cell": {"a": 12.813, "b": 7.776, "c": 13.464}, "sites": [["Sr", "2a", 0, 0, 0], ["Ca", "2b", 0.5, 0, 0.1664], ["Ca", "2b", 0.5, 0, 0.666], ["Ca", "4c", 0.2452, 0, 0.3353], ["Ca", "4c", 0.2526, 0, 0.8328], ["Ca", "4d", 0, 0.2489, 0.7502], ["Ca", "4e", 0.5, 0.2491, 0.4158], ["Ca", "8f", 0.2491, 0.2457, 0.5833], ["Y", "2a", 0, 0, 0.5001]]}}, "values": {"formation_energy_eV_per_atom": 0.03, "energy_above_hull_meV_per_atom": 30, "cohesive_energy_eV_per_atom": 2.16, "band_gap_eV": 0.0, "states_at_fermi_level_per_eV_per_atom": 0.76, "unenhanced_sommerfeld_coefficient_mJ_per_K2_per_mol_of_atoms": 1.8, "density_g_per_cm3": 1.77, "volume_Å3_per_atom": 43.15, "magnetic_order": "antiferromagnetic", "kind_of_order_is_decided_in_this_method": true, "net_moment_μB_per_formula_unit": 0.0, "dimensions_of_bonding": 3, "is_polar": true, "nearest_neighbours_Å": {"Ca–Ca": 3.86, "Ca–Y": 3.88, "Sr–Ca": 3.91}, "neighbours": {"Sr": "10 Ca at 3.91 to 3.97 Å and 2 Y at 3.94 Å [anticuboctahedron]", "Ca1 and Ca6": "12 Ca at 3.92 to 4.02 Å [anticuboctahedron]", "Ca2": "12 Ca (4 at 3.92 and 8 at 3.94 Å) [anticuboctahedron]", "Ca3": "11 Ca at 3.88 to 4.02 Å and 1 Y at 3.88 Å [cuboctahedron]", "Ca4": "11 Ca at 3.91 to 3.96 Å and 1 Sr at 3.97 Å [cuboctahedron]", "Ca5": "8 Ca at 3.90 to 3.96 Å, 2 Y at 3.91 and 3.95 Å and 2 Sr at 3.91 and 3.94 Å [anticuboctahedron]", "Ca7": "10 Ca at 3.86 to 4.01 Å, 1 Y at 3.91 Å and 1 Sr at 3.95 Å [cuboctahedron]", "Y": "10 Ca (2 at 3.88, 6 at 3.91 and 2 at 3.95 Å) and 2 Sr at 3.94 Å [anticuboctahedron]"}, "lowest_mixture_of_other_formulas": [{"formula": "Ca", "share_of_atoms": 0.875}, {"formula": "Sr", "share_of_atoms": 0.062}, {"formula": "Y", "share_of_atoms": 0.062}], "energy_above_that_mixture_meV_per_atom": 30}, "notes_on_the_results": {"notes": ["The formation energy is relative to fcc Sr (ferromagnetic in r²SCAN, unlike the real metal; the moments lower that metal by about 8 meV per Sr atom), fcc Ca and hcp Y (ferromagnetic in r²SCAN, unlike the real metal; the moments lower that metal by about 40 meV per Y atom).", "In its magnetic order, a distortion shifts atoms by up to 0.07 Å, which is averaged out in the structure that is given."]}, "run_times": {"relaxation_and_ground_state": ["The learned potential PET-MAD, first guess at the structure, which DFT may not use (16 atoms): 17 s on 4 vCPUs (AMD EPYC).", "r²SCAN single point, 2 runs (16 atoms): 35 s (75 k-points, light settings) and 2.2 min (18 k-points, spin-polarised) on 4 vCPUs (AMD EPYC).", "r²SCAN single point, 15 runs (spin-polarised, light settings): from 78 s (16 atoms, 75 k-points) to 4.3 min (64 atoms, 25 k-points) on 16 vCPUs (AMD EPYC), summing to 33 min.", "r²SCAN relaxation, 7 runs (spin-polarised): from 2.0 min (16 atoms, 75 k-points, 5 steps) to 18 min (64 atoms, 25 k-points, 4 steps) on 16 vCPUs (AMD EPYC), summing to 61 min.", "r²SCAN relaxation (64 atoms, 60 k-points, spin-polarised, 2 steps): 9.4 min on 32 vCPUs (AMD EPYC).", "r²SCAN single point with band energies (64 atoms, 60 k-points, bands at 40 k-points, spin-polarised): 22 min on 16 vCPUs (AMD EPYC).", "Together these used 36 vCPU-hours."]}}